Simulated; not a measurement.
{"formula": "Sr3GeO5", "space_group": "P4/ncc", "property": "lattice thermal conductivity", "of": {"temperature_K": 600}, "method": {"name": "the phonons' Boltzmann equation with three-phonon, four-phonon and isotope scattering, and wave-like tunnelling between branches, on forces from r²SCAN", "program": "The DFT code, phono3py 4.13 and FourPhonon 1.3, with our own scripts for the force constants", "known_error": "In our test of r²SCAN near 300 K on 7 crystals with such strongly damped phonons, it was typically a factor of 1.4 from the measured value, and mostly too low."}, "notes": ["The crystal is taken as perfectly ordered, and any mixing of its elements on one kind of site, as in a solid solution, would usually lower the conductivity, and greatly if their masses differ widely.", "The conductivity is a mean over directions, for the perfect lattice as it is at 0 K, whether or not that survives to this temperature.", "The force constants were fitted to the forces in 40 randomly displaced supercells, with Born charges found by perturbation theory with r²SCAN.", "The strongest bonds set the cubic forces' share, which says little of a loosely held atom.", "The carriers' medians are weighted by the heat that each mode carries, and that of the free path needn't be the product of the other two. These medians follow whichever modes still carry the heat, so more scattering can raise them.", "Branches are counted from the lowest at each wavevector.", "The phonons' mesh has 147 wavevectors, and a listed mode's share of the heat is that of all its equivalent wavevectors together. The modes nearest Γ also stand for the longer waves that the mesh misses, so their shares, and those of the lowest frequencies, depend on the mesh. The four-phonon rates are sampled at random, so the lifetime and share of a mode that is scattered mostly that way can be far off.", "Tunnelling between branches is in the conductivity, and is left out of the shares of the heat and of the medians.", "The grains' walls are taken to scatter every phonon. The values by axis within one grain have the bulk crystal's tunnelling.", "An element's sites are numbered in the order in which the structure lists them.", "Wavevectors q are in the reciprocal axes of the conventional cell.", "The remaining notes are on the crystal's structure and ground state.", "The gap in r²SCAN is typically 20 to 30% too narrow, by our tests."], "caution": "Some of these results are doubtful; see the notes after them.", "values": {"conductivity_W_per_m_K": 1.4, "conductivity_by_axis_W_per_m_K": {"a": 1.5, "b": 1.5, "c": 1.4}, "isotopically_pure_conductivity_W_per_m_K": 1.4, "conductivity_in_100_nm_grains_W_per_m_K": 1.4, "conductivity_by_axis_within_one_100_nm_grain_W_per_m_K": {"a": 1.4, "b": 1.4, "c": 1.3}, "frequency_below_which_heat_is_carried_in_100_nm_grains_cm-1": {"50%": 61, "90%": 192}, "percent_of_heat_by_the_lowest_three_branches_in_100_nm_grains": 48, "lattice_thermal_diffusivity_mm2_per_s": 0.57, "isochoric_heat_capacity_MJ_per_m3_K": 2.53, "heat_carriers": {"median_free_path_nm": 3.7, "median_speed_km_per_s": 2.2, "median_lifetime_ps": 1.7, "percent_of_heat_capacity_that_carries_half_the_heat": 1.4}, "frequency_below_which_heat_is_carried_cm-1": {"50%": 55, "90%": 172}, "percent_of_heat_by_frequency_cm-1": {"0 to 50": 43, "50 to 100": 33, "100 to 150": 12, "150 to 200": 3, "200 to 250": 1, "250 to 300": 2, "300 to 350": 2, "over 350": 4}, "percent_of_heat_by_branch": {"1": 19, "2": 19, "3": 13, "4": 2, "5": 7, "6": 2, "7 to 108": 37}, "modes_that_carry_the_most_heat": [{"branch": 2, "at": "q = (1/7, 0, 0)", "equivalent_wavevectors": 4, "frequency_cm-1": 23, "speed_km_per_s": 3.3, "lifetime_ps": 15, "percent_of_heat": 6.4}, {"branch": 1, "at": "q = (1/7, 0, 1/3)", "equivalent_wavevectors": 8, "frequency_cm-1": 32, "speed_km_per_s": 2.6, "lifetime_ps": 5.7, "percent_of_heat": 3.7}, {"branch": 5, "at": "q = (0, 0, 1/3)", "equivalent_wavevectors": 2, "frequency_cm-1": 52, "speed_km_per_s": 4.5, "lifetime_ps": 5.3, "percent_of_heat": 3.6}, {"branch": 2, "at": "q = (1/7, 0, 1/3)", "equivalent_wavevectors": 8, "frequency_cm-1": 35, "speed_km_per_s": 2.5, "lifetime_ps": 5.5, "percent_of_heat": 3.5}, {"branch": 1, "at": "q = (1/7, 0, 0)", "equivalent_wavevectors": 4, "frequency_cm-1": 17, "speed_km_per_s": 2.4, "lifetime_ps": 14, "percent_of_heat": 3.4}, {"branch": 3, "at": "q = (1/7, 1/7, 0)", "equivalent_wavevectors": 4, "frequency_cm-1": 32, "speed_km_per_s": 3.3, "lifetime_ps": 7.7, "percent_of_heat": 3.1}, {"branch": 3, "at": "q = (1/7, 0, 0)", "equivalent_wavevectors": 4, "frequency_cm-1": 29, "speed_km_per_s": 3.7, "lifetime_ps": 5.2, "percent_of_heat": 2.8}, {"branch": 3, "at": "q = (2/7, 1/7, 0)", "equivalent_wavevectors": 8, "frequency_cm-1": 49, "speed_km_per_s": 3.0, "lifetime_ps": 4.3, "percent_of_heat": 2.5}], "heat_capacity_weighted_anharmonic_linewidth_percent_of_frequency": 8.0, "cubic_forces_at_classical_thermal_displacements_percent_of_harmonic": 23, "four_phonon_percent_of_heat_carrying_phonons_scattering": 23, "tunnelling_percent_of_conductivity": 48}, "structure": {"origin_choice": 2, "cell": {"a": 7.073, "c": 11.117}, "sites": [["Sr", "4c", 0.25, 0.25, -0.0114], ["Sr", "8f", 0.0559, 0.9441, 0.25], ["Ge", "4b", 0.75, 0.25, 0], ["O", "4c", 0.25, 0.25, 0.2079], ["O", "16g", 0.163, 0.5755, 0.4023]], "relaxed_in": "r²SCAN", "starting_structure": "a calculated one from the Materials Project"}, "ground_state": {"method": "r²SCAN", "program": "dft", "energy_above_hull_meV_per_atom": 6, "magnetic_order": "none"}, "notes_on_the_results": {"notes": ["The conductivity would be 18% higher without four-phonon scattering, and unchanged in the relaxation-time approximation.", "Our own correction for the longest sound waves, which phono3py's mesh samples poorly, gives 7% of the conductivity.", "Tunnelling isn't calculated again for the mean values without four-phonon scattering, with one isotope of each element and in grains, but is held at 0.69 W/(m K).", "By the fitted force constants, the lowest optical mode at Γ is 48 cm⁻¹, with 68% of its kinetic energy on Sr (48% on Sr1 and 19% on Sr2) and 26% on O (25% on O2); and the lowest mode of the waves that double the cell, at Z, is 43 cm⁻¹, moving the atoms mostly perpendicular to c, with 60% of its kinetic energy on Sr (37% on Sr1 and 22% on Sr2), 24% on O (22% on O2) and 16% on Ge.", "At 600 K its phonons are strongly damped. Heat then also shifts their frequencies, which is left out, and can change the value by a third or more.", "A separate calculation of its harmonic spectrum, by frozen waves, found no imaginary mode at its own wavevectors.", "The remaining notes are on the crystal's structure and ground state.", "The crystal's relaxation moved far from the starting structure."]}, "run_times": {"this_property": ["Drawing of randomly displaced supercells: 2 s on 4 vCPUs (AMD EPYC).", "r²SCAN single point, 44 runs: from 12 s (108 atoms, 2 k-points) to 2.7 min (180 atoms, 6 k-points) on 16 vCPUs (AMD EPYC), summing to 22 min.", "r²SCAN DFPT permittivity and Born charges with their ground state (36 atoms, 16 k-points, further k-points of its own for the field's response): 42 s on 16 vCPUs (AMD EPYC).", "phono3py and FourPhonon, phonon Boltzmann transport with three-phonon scattering and randomly sampled four-phonon processes, after a fit of force constants to given forces (36 atoms, 147 three-phonon q-points): 5.4 min on 16 vCPUs (AMD EPYC).", "Together these used 7.6 vCPU-hours."]}}